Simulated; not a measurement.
{"formula": "Pb4HgSe5", "space_group": "I4/mmm", "property": "electric field gradients and quadrupole couplings", "method": {"name": "r²SCAN+rVV10", "program": "dft", "known_error": "These runs use's own PAW data, which differ from the ground state's."}, "notes": ["The gradients are for atoms at rest. Vzz is the tensor's principal value of largest size. A coupling is the size of eQVzz/h, for the isotope's tabulated quadrupole moment Q (Stone, IAEA, INDC(NDS)-0833, 2021). A site's number counts its element's sites in the structure's order.", "Spin–orbit coupling is left out, which can move the gradients at and beside Pb and Hg. In our tests it moved some heavy elements' by next to nothing, and Bi's in Bi₂Se₃ by over half."], "values": {"sites": {"Pb1": {"Vzz_1e21_V_per_m2": -1.11, "asymmetry": 0.0}, "Pb2": {"Vzz_1e21_V_per_m2": -6.37, "asymmetry": 0.0}, "Hg": {"Vzz_1e21_V_per_m2": -14.8, "asymmetry": 0.0, "Vzz_axis": "along c (towards a neighbouring Se)", "isotope": "201Hg", "quadrupole_coupling_size_MHz": 139, "highest_NQR_line_MHz": 69.3}, "Se1": {"Vzz_1e21_V_per_m2": -0.18, "asymmetry": 0.0}, "Se2": {"Vzz_1e21_V_per_m2": 9.94, "asymmetry": 0.0}, "Se3": {"Vzz_1e21_V_per_m2": 0.66, "asymmetry": 0.0}}}, "structure": {"cell": {"a": 4.316, "c": 30.023}, "sites": [["Pb", "4e", 0, 0, 0.1993], ["Pb", "4e", 0, 0, 0.4038], ["Hg", "2a", 0, 0, 0], ["Se", "2b", 0, 0, 0.5], ["Se", "4e", 0, 0, 0.0929], ["Se", "4e", 0, 0, 0.2988]], "relaxed_in": "r²SCAN+rVV10", "starting_structure": "a calculated one from the Alexandria database"}, "ground_state": {"method": "r²SCAN+rVV10", "program": "dft", "energy_above_hull_meV_per_atom": 44, "magnetic_order": "none"}, "notes_on_the_results": {"notes": ["At Pb1, Pb2, Se1, Se2 and Se3, a coarser mesh of k-points may change the gradient by up to a quarter, or by 0.04 × 10²¹ V/m² where it is small.", "We haven't compared a gradient at Pb1, Pb2 and Hg with measurement, so the known error doesn't cover it."]}, "run_times": {"this_property": ["r²SCAN+rVV10 single point with electric field gradients (10 atoms, 1,600 k-points): 1.7 min on 4 vCPUs (Intel Xeon).", "r²SCAN+rVV10 single point with electric field gradients on a coarser k-mesh as a check (10 atoms, 675 k-points): 40 s on 4 vCPUs (Intel Xeon).", "Together these used 9.5 vCPU-minutes."]}}